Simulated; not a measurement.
{"formula": "AlZr4Se8", "space_group": "F-43m", "property": "relaxed structure and formation energy", "method": {"name": "r²SCAN", "program": "dft", "known_error": "On compounds other than oxides and halides in our tests, it missed measured formation enthalpies by 0.06 eV per atom and volumes by 1.6% on average. Its competing phases and elements may have used any of our builds. Put on one zero, their energies agreed within 0.13 meV per atom in nine of ten, but about one magnetic run in fifty ended in another state."}, "notes": ["A learned potential took the relaxation's first steps, and DFT finished it. No distortion of lower symmetry was looked for, except any that an order of spins or orbitals brings, so the crystal may be unstable against one.", "The hull is built from a list of measured and predicted phases of these elements, in the same method. Most of those were relaxed by a learned potential and then loosely by DFT, which in a few left the potential's cell as it was.", "In our tests the cohesive energies of 22 transition metals missed by 0.4 eV per atom on average, and a compound carries its elements' errors in proportion.", "The states at the Fermi level are averaged over about 0.1 eV.", "A label such as Se1 counts that element's sites, in the structure's order.", "The formation energy is relative to fcc Al, ω-Zr (lower in r²SCAN than its usual form) and trigonal Se.", "Our list of phases has no other structure of this formula, so none was compared."], "structure": {"cell": {"a": 10.844}, "sites": [["Al", "4a", 0, 0, 0], ["Zr", "16e", 0.3888, 0.3888, 0.3888], ["Se", "16e", 0.1288, 0.1288, 0.1288], ["Se", "16e", 0.6315, 0.6315, 0.6315]], "relaxed_in": "r²SCAN", "before_relaxation": {"source": "a calculated one, made by putting other elements into a structure from the Materials Project or the Crystallography Open Database and relaxing it with the learned potential PET-OMat", "space_group": "F-43m", "cell": {"a": 10.891}, "sites": [["Al", "4a", 0, 0, 0], ["Zr", "16e", 0.3883, 0.3883, 0.3883], ["Se", "16e", 0.129, 0.129, 0.129], ["Se", "16e", 0.6309, 0.6309, 0.6309]]}}, "values": {"formation_energy_eV_per_atom": -1.45, "energy_above_hull_meV_per_atom": 25, "cohesive_energy_eV_per_atom": 5.03, "band_gap_eV": 0.0, "states_at_fermi_level_per_eV_per_atom": 0.38, "unenhanced_sommerfeld_coefficient_mJ_per_K2_per_mol_of_atoms": 0.89, "density_g_per_cm3": 5.33, "volume_Å3_per_atom": 24.52, "magnetic_order": "none", "dimensions_of_bonding": 3, "is_polar": false, "nearest_neighbours_Å": {"Al–Se": 2.42, "Zr–Se": 2.65}, "neighbours": {"Al": "4 Se at 2.42 Å [AlSe₄ tetrahedron]", "Zr": "6 Se (3 at 2.65 and 3 at 2.83 Å) and 3 Zr at 3.41 Å [ZrSe₆ octahedron, angles 82 to 99°]", "Se1": "1 Al at 2.42 Å and 3 Zr at 2.83 Å", "Se2": "3 Zr at 2.65 Å"}, "lowest_mixture_of_other_formulas": [{"formula": "Zr2Se3", "space_group": "Cc", "share_of_atoms": 0.577, "formation_energy_eV_per_atom": -1.59, "structure_is_by_analogy": true}, {"formula": "ZrSe2", "space_group": "P-3m1", "share_of_atoms": 0.231, "formation_energy_eV_per_atom": -1.577, "structure_is_from": "the Materials Project"}, {"formula": "Al2Se3", "space_group": "Cc", "share_of_atoms": 0.192, "formation_energy_eV_per_atom": -1.006, "structure_is_from": "the Materials Project"}], "energy_above_that_mixture_meV_per_atom": 25}, "notes_on_the_results": {"notes": ["Through its 4 Se, Al shares corners with 12 Zr. Through its 6 Se, Zr shares edges with 6 Zr, and corners with 3 Al.", "No lower state came from starting with parallel or opposed spins."]}, "run_times": {"relaxation_and_ground_state": ["The learned potential PET-MAD, first guess at the structure, which DFT may not use (13 atoms): 18 s on 4 vCPUs (AMD EPYC).", "r²SCAN single point, 7 runs (13 atoms): from 8 s (5×5×5 k-mesh, light settings) to 19 s (5×5×5 k-mesh, spin-polarised, light settings) on 4 vCPUs (AMD EPYC), summing to 97 s.", "r²SCAN single point, 4 runs (spin-polarised, light settings): from 11 s to 21 s (both of those: 26 atoms, 64 k-points) on 16 vCPUs (AMD EPYC), summing to 62 s.", "r²SCAN relaxation (13 atoms, 5×5×5 k-mesh, 5 steps): 24 s on 4 vCPUs (AMD EPYC).", "r²SCAN single point with band energies (13 atoms, 5×5×5 k-mesh, bands at 47 k-points): 10 s on 16 vCPUs (AMD EPYC).", "Together these used 28 vCPU-minutes."]}}